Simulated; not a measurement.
{"formula": "Hg3AsS4Cl", "space_group": "P6_3mc", "property": "an insulator's gap by self-consistent GW, with excitons in the screening", "method": {"name": "QSGW with the vertex, starting from the crystal as relaxed in r²SCAN", "program": "VASP 6.6.1; our DFT code", "as_run": ["QSGW with the vertex, by VASP on top of our DFT code's G₀W₀, on the structure that r²SCAN relaxed in our DFT code, without spin–orbit coupling or phonons. Starting from HSE06, the levels and orbitals are iterated in both G and the screening, first plainly and then with the attraction between electrons and holes in the screening."], "by_quantity": ["band gap, least direct gap: QSGW with the vertex"], "in_general": "Quasiparticle self-consistent GW, with a vertex that adds the attraction between electrons and holes to its screening, and so removes most of plain QSGW's excess. A like method missed measured gaps by 0.3 eV on average over 101 crystals (Großmann and colleagues, 2025). Spin–orbit coupling and phonons, which both narrow gaps, are left out. Our DFT code calculates the first step and VASP the further cycles. Our own scripts extrapolate the first step in plane waves and k-points, add the cycles' change, corrected for their coarse mesh, and interpolate onto denser bands.", "caveats": ["The vertex's step is from 4 k-points, with 72 filled bands and 34 empty ones. The numerical error is about ±0.24 eV, its largest part from the vertex's bands and cycles."]}, "notes": ["QSGW with the vertex, by VASP on top of our DFT code's G₀W₀, on the structure that r²SCAN relaxed in our DFT code, without spin–orbit coupling or phonons. Starting from HSE06, the levels and orbitals are iterated in both G and the screening, first plainly and then with the attraction between electrons and holes in the screening.", "The attraction between electrons and holes makes the electrons screen more strongly, and that is what narrows the gap."], "structure": {"cell": {"a": 7.511, "c": 9.263}, "sites": [["Hg", "6c", 0.4967, 0.5033, 0], ["As", "2a", 0, 0, 0.0166], ["S", "2b", "1/3", "2/3", 0.1349], ["S", "6c", 0.1487, 0.8513, 0.3853], ["Cl", "2b", "1/3", "2/3", 0.7115]], "relaxed_in": "r²SCAN", "starting_structure": "a measured one from the Crystallography Open Database"}, "values": {"band_gap_by_QSGW_with_the_vertex_in_eV": 2.82, "least_direct_gap_by_QSGW_with_the_vertex_in_eV": 3.27}, "notes_on_the_results": {"notes": ["Band gap by QSGW with the vertex: 2.82 eV, indirect, from K to a point near k = (0, 0, 0.25). The least direct gap is 3.27 eV, at Γ. Here k is in the reciprocal axes of the conventional cell.", "Between the two edge states HSE06 gives a gap of 2.33 eV, one step of GW from it gives 2.85, QSGW gives 3.03 and QSGW with the vertex gives 2.82.", "Spin–orbit coupling changes r²SCAN's gap by under 0.02 eV, which isn't included."], "on_the_method": {"uncertainty_of_the_calculation": {"band gap": "0.24 eV"}}}, "run_times": {"this_calculation": ["Our DFT code, G₀W₀@HSE06 quasiparticle energies with their ground state, 2 runs (18 atoms, 1,134 bands, 100 eV screening cutoff): 89 s (2×2×2 k-mesh) and 4.6 min (18 k-points) on 16 vCPUs (Intel Xeon).", "Our DFT code, G₀W₀@r²SCAN quasiparticle energies with their ground state, 3 runs (18 atoms, 1 k-point): from 14 s (1,134 bands, 100 eV screening cutoff) to 46 s (2,284 bands, 165 eV screening cutoff) on 4 vCPUs (AMD EPYC), summing to 82 s.", "Our DFT code, G₀W₀@r²SCAN quasiparticle energies with their ground state (18 atoms, 1 k-point, 4,414 bands, 260 eV screening cutoff): 89 s on 16 vCPUs (AMD EPYC).", "Our DFT code, r²SCAN single point with band energies, 2 runs (18 atoms, 3×3×3 k-mesh): 11 s (bands at 3 k-points) and 14 s (bands at 4 k-points) on 4 vCPUs (AMD EPYC).", "Our DFT code, r²SCAN+SOC single point with band energies (18 atoms, 3×3×3 k-mesh, with a search for the band edges over many further k-points): 33 s on 16 vCPUs (AMD EPYC)."]}}